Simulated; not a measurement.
{"formula": "BaCu2GeS4", "space_group": "P3_121", "property": "point defect", "of": {"defect": "La on Ba's site"}, "method": {"name": "r²SCAN supercell at one k-point, searched from several starting structures in PBEsol, corrected for its size, and set against HSE06's band edges", "program": "VASP 6.6.1, with our DFT code for the band edges and the permittivity, and pydefect 0.10.1 for the correction"}, "notes": ["Charges from +1 to −1 were calculated, in a supercell of 72 atoms whose images lie 10.8 Å apart. There, at one mean-value k-point, away from Γ, VASP relaxed eleven defect structures with PBEsol, and then, with r²SCAN, the best at each charge that the defect held. A relaxation stops, often at its first step in the second functional, once it is predicted to gain under 4 meV more in the first or 8 meV in the second, and that gain is counted. One that runs out of steps may have up to 50 meV left. The size correction (after Kumagai and Oba) uses a static permittivity of 10.3 to 10.4 by axis.", "This La has its usual valence at a charge of +1, so at −1 the last electrons may be trapped on the host's atoms beside it. Only the nearest neighbours are listed, so longer bonds may be left out.", "The remaining notes are on the crystal's structure and ground state.", "A measured crystal that otherwise matches it is reported with a distortion to a lower symmetry, which the calculated one lacks.", "r²SCAN puts Cu's and Ag's filled d levels too high, so such a compound's gap is typically 0.6 to 1.1 eV too narrow, and can close."], "caution": "Some of these results are doubtful; see the notes after them.", "structure": {"cell": {"a": 6.229, "c": 15.446}, "sites": [["Ba", "3a", 0.4318, 0, "1/3"], ["Cu", "6c", 0.0684, 0.4218, 0.4221], ["Ge", "3b", 0.2886, 0, "5/6"], ["S", "6c", 0.0461, 0.5306, 0.0528], ["S", "6c", 0.0944, 0.7632, 0.498]], "relaxed_in": "r²SCAN", "starting_structure": "a measured one from the Crystallography Open Database"}, "values": {"host_band_gap_eV": 2.39, "stable_charges": [1, -1], "transition_levels": [{"charges": "+1/-1", "above_valence_band_eV": 2.0, "below_conduction_band_eV": 0.39}], "formation_energy_with_fermi_level_at_valence_band_top_eV": {"+1": -0.72, "0": 1.56, "-1": 3.27}, "formation_energy_with_fermi_level_in_mid_gap_eV": 0.48, "growth_for_these_energies": {"favours_the_defect": "most", "chemical_potentials_from_elements_at_0_K_eV": {"La": -5.22, "Ba": -4.32}, "in_equilibrium_with": ["elemental Cu", "elemental Ge", "solid Cu₃GeS₄ from Alexandria", "solid La₃CuGeS₇ from the Materials Project"]}, "capture_of_a_carrier": {"charge_before": -1, "captures": "hole", "zero_phonon_line_eV": 1.72, "relaxation_energy_eV": 0.58, "mean_phonon_energy_meV": 24, "huang_rhys_factor": 24.2, "classical_barrier_to_nonradiative_capture_eV": 0.56, "emission_peak_if_radiative_eV": 1.14, "emission_width_at_300_K_eV": 0.42}}, "ground_state": {"method": "r²SCAN", "program": "our DFT code", "energy_above_hull_meV_per_atom": 0, "magnetic_order": "none"}, "notes_on_the_results": {"notes": ["Aligned by the mean electrostatic potential, HSE06's valence-band top lies 0.67 eV below r²SCAN's, and its conduction-band bottom 0.24 eV above r²SCAN's, whose gap is 1.48 eV with the supercell's settings. Unless it is said below, a deep level stays put while those edges move, so its depth changes by that edge's shift.", "The level (+1/−1) takes more than one electron at once (negative U), and there the charge 0 lies 0.28 eV higher.", "At a charge of +1, it has 8 S at 3.02 to 3.12 Å and 6 Cu at 3.42 to 3.81 Å, where Ba had 8 S at 3.16 to 3.25 Å and 6 Cu at 3.44 to 3.81 Å. At a charge of −1, it has 8 S at 2.67 to 3.16 Å and 6 Cu at 3.29 to 3.89 Å, where Ba had 8 S at 3.16 to 3.25 Å and 6 Cu at 3.44 to 3.81 Å, and one S atom has moved 0.9 Å towards the defect's site.", "At a charge of −1 the defect can capture a hole from the valence-band top, which frees 1.72 eV. The atoms then move, by 7.6 amu^½ Å in mass-weighted distance, and give 0.58 eV to phonons, so the emission peaks at 1.14 eV. Of that relaxation, 0.05 eV is the correction for the cell's size, mostly for the ions' polarisation beyond it. The motion and its forces are only those within the cell. By the forces that set off that motion, the phonons' mean energy is 24 meV, and so the Huang–Rhys factor is 24. That makes the band 0.28 eV wide at half its height in the cold, and 0.42 eV at 300 K. The two states' parabolas cross 0.56 eV up, which is the classical barrier to capture without light. Any error in HSE06's gap passes into these energies. This capture is at the level (0/−1), 1.72 eV above the valence-band top and 0.67 eV below the conduction-band bottom. That isn't among the levels above, since the state at a charge of 0 misses being stable by 0.28 eV where it comes nearest. In that state, with one unpaired electron and 50% of the atoms' spin on two Ge, one La and two S, it has 8 S at 2.94 to 3.17 Å and 6 Cu at 3.42 to 3.82 Å, where Ba had 8 S at 3.16 to 3.25 Å and 6 Cu at 3.44 to 3.81 Å. Stiff modes rule the phonons' mean energy, so the Huang–Rhys factor is a lower bound. In our tests in GaN, this method's emission peaks were 0.15 to 0.9 eV too low.", "Where La has a partly filled d or f shell, its levels are less sure, since r²SCAN misplaces such a shell. At a charge of −1 the extra electrons spread widely from each of the search's usual starting structures that settled in PBEsol, whose conduction band lies too low. So four distorted starting structures were relaxed again at a k-point where that band lies 0.17 eV higher. The lowest structure that kept those electrons localised was relaxed in r²SCAN at the usual k-point, and kept them there too.", "These further numbers aren't settled. At a charge of 0 the search for a trapped electron found one that is bound by 0.44 eV, but only 21% of it lies on its leading atom. The distortion that traps the electron costs 0.42 eV, so that its light would peak at 1.52 eV.", "With the Fermi level less than 0.72 eV above the valence-band top its energy is below zero, so it would form until it had pushed the Fermi level back.", "The remaining notes are on the crystal's structure and ground state.", "The crystal's relaxation began in space group P3_1 with 24 atoms in the primitive cell, and ended within 0.03 Å of the higher symmetry of space group P3_121."], "on_the_method": {"known_error": "Twenty donors' levels were 0.15 eV from measured ones on average, but the seven deeper than 0.1 eV were 0.4 off and the worst 1.4; formation energies were 0.5 eV off for Schottky and Frenkel pairs, nearly all in halides, and a like calculation of neutral oxygen vacancies was 0.8 eV off."}}, "run_times": {"this_property": ["Our DFT code, r²SCAN single point (24 atoms, 36 k-points): 27 s on 4 vCPUs (Intel Xeon Platinum 8259CL).", "Our DFT code, HSE06 single point with band energies (24 atoms, 36 k-points, bands at 1 k-point): 4.3 min on 16 vCPUs (AMD EPYC).", "Our DFT code, r²SCAN single point with band energies (24 atoms, 50 k-points, bands at 4 k-points): 38 s on 4 vCPUs (Intel Xeon Platinum 8488C).", "Our DFT code, r²SCAN DFPT Γ-point phonons, permittivity and Born charges with their ground state (24 atoms, 50 k-points, further k-points of its own for the field's response): 4.0 min on 16 vCPUs (AMD EPYC).", "pydefect, finite-size charge corrections, 18 runs: 2 to 4 s each on 4 vCPUs, summing to 46 s.", "Its runs, timed or not, include those on the perfect crystal, and any on an element, but not those behind its hull of competing phases."]}}